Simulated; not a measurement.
{"formula": "Ba2ZrTcO6", "space_group": "Fm-3m", "property": "orbital make-up of the electronic states", "method": {"name": "r²SCAN, with Löwdin's projections of the states", "program": "our DFT code", "known_error": "In our tests on 61 crystals, our DFT code and VASP agreed within 0.05 eV on a centre and 1 point on a share nine times in ten, but another choice of orbitals often changes a share by 10 to 60% of itself, and typically moves a centre by 0.1 eV, or by 0.3 for an early metal's d and 0.7 for a metal's p."}, "notes": ["Our DFT code projects the states on free atoms' orbitals, made orthogonal by Löwdin's method, and our own script averages over energy, so counts and shares are approximate.", "A shell's centre is the mean energy of the middle 80% of its filled states, over all its element's atoms, and its marks are the means around their 10% and 90% points. Its count includes its share of the bonds, so a formally empty shell has one too.", "What a shell has below the lowest energy that is counted, as in the 2s bands of N, O and F, is left out, so its count can be short.", "Energies are from the valence-band top, and states are counted down to −12 eV, or −17 for Ba 5p. A shell may have gaps between its marks, so its centre is a mean and needn't be a level. Weight in a distant band can pull a mark far out, and the centre too.", "The shares of the highest filled and the lowest empty state are means over any states that are degenerate with them. Those within 0.3 eV can differ, since a flatter band nearby can outweigh that state.", "The rest of the states lies in shells that aren't named, such as most elements' outer s, or in no orbital, as between the atoms. Most metals' empty p shells aren't projected on, so their neighbours' counts and shares take in part of that weight.", "The empty d shell of Ba is projected on for the shares, and not for the counts.", "The d shell of Ba is wide enough to take in part of the neighbours' states, so its weight in the filled states can be too high.", "These states are calculated without spin–orbit coupling, which would split Ba 5p.", "The remaining notes are on the crystal's structure and ground state.", "r²SCAN can choose the wrong magnetic order, or give one to a crystal that really has none."], "caution": "The crystal's structure or ground state is in some doubt; see the notes after the results.", "structure": {"cell": {"a": 8.237}, "sites": [["Ba", "8c", 0.25, 0.25, 0.25], ["Zr", "4a", 0, 0, 0], ["Tc", "4b", 0.5, 0.5, 0.5], ["O", "24e", 0.2545, 0, 0]], "relaxed_in": "r²SCAN", "starting_structure": "a calculated one from the Alexandria database"}, "values": {"filled_shells": {"Ba 5p": {"electrons_per_atom": 5.9, "centre_eV": -12.03, "lower_mark_eV": -12.3, "upper_mark_eV": -10.8}, "Zr 4d": {"electrons_per_atom": 1.9, "centre_eV": -4.43, "lower_mark_eV": -6.1, "upper_mark_eV": -2.2}, "Tc 4d": {"electrons_per_atom": 4.7, "centre_eV": -3.6, "lower_mark_eV": -6.0, "upper_mark_eV": -0.4}, "O 2p": {"electrons_per_atom": 5.0, "centre_eV": -3.59, "lower_mark_eV": -5.6, "upper_mark_eV": -2.0}}, "shares_within_0.3_eV_of_the_valence_band_top_percent": {"Tc 4d": 54, "O 2p": 42, "Ba 5d": 2, "the rest": 2}, "shares_within_0.3_eV_of_the_conduction_band_bottom_percent": {"Tc 4d": 66, "Zr 4d": 24, "O 2p": 5, "Ba 5d": 4, "the rest": 1}, "shares_of_the_highest_filled_state_percent": {"Tc 4d": 53, "O 2p": 44, "Ba 5d": 1, "the rest": 1}, "shares_of_the_lowest_empty_state_percent": {"Tc 4d": 66, "Zr 4d": 27, "Ba 5d": 4, "O 2p": 2, "the rest": 1}}, "ground_state": {"method": "r²SCAN", "program": "our DFT code", "energy_above_hull_meV_per_atom": 0, "magnetic_order": "antiferromagnetic"}, "notes_on_the_results": {"notes": ["The highest energy at which Ba 5p holds most of the states is −11.75 eV, and the next band begins 5.30 eV above that.", "The remaining notes are on the crystal's structure and ground state.", "Without a U, the gap in r²SCAN of a compound with moments on an open d shell can be several times too narrow."]}, "run_times": {"this_property": ["Our DFT code, r²SCAN single point with density of states, 2 runs (20 atoms, 100 k-points, 700-point k-mesh for the density of states, spin-polarised): 70 to 97 s each on 16 vCPUs (Intel Xeon).", "Of these, the runs added for the analysis of the shells (methods run: r²SCAN) used 19 vCPU-minutes.", "Of these, the runs added for the analysis of the band edges (methods run: r²SCAN) used 26 vCPU-minutes.", "A calculation may also rest on runs that weren't added for it."]}}